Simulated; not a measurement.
{"step": "CH2CHCHCH2O* + O* → CH2CHCCH2O* + OH*", "face": "Ru(10-11)", "about": "Part of a network of reactions for the thermal atomic layer deposition of Ru on itself. The slab was cut from the crystal at rev-vdW-DF2's lattice (a = 2.711, c = 4.276 Å), and is 6.5 Å thick, with its lowest 50% of atoms held. In rev-vdW-DF2 its surface energy is 10% above that of the lowest face that was tried, (0001). In rev-vdW-DF2's tests of this slab with Cl, CO and an adatom, a finer k-mesh than the energies' moved an energy of adsorption by up to 0.02 eV (1.0%), a wider cell (where the site was the same) by 0.008 eV (0.4%), and more held layers by 0.09 eV (4.8%), where the percentages are of those energies' mean size.", "method": "Plane-wave PAW DFT in our DFT code. rev-vdW-DF2 made the structures and vibrations, from starts that learned potentials proposed, and r²SCAN+rVV10, optB88-vdW and RPBE are single points on those structures. optB88-vdW is close kin to rev-vdW-DF2, so their agreement shows little, and RPBE has no dispersion, so it binds large fragments too weakly. A star marks what is adsorbed. Each fragment is alone in its cell on a clean face, where a film that grows is crowded and rough. Energies are electronic, with no zero-point energy unless they say so. The slab is Ru56, with its lowest 28 atoms held, in a cell of 0.93 nm² by 22.5 Å, with a dipole correction. Its k-mesh is 2×2 shifted for structures and 3×3 for energies, which are extrapolated from a Gaussian smearing of 0.2 eV. Each energy had a search for lower electronic states. rev-vdW-DF2's also tested for a magnet, and the other methods have spin only where it found one. Wavenumbers are with the slab held still, so by the reduced mass the stretch of a bond to one of its atoms is too low, by up to about half where that atom is much the lighter. Reactants and products are each at their lowest found, and apart, from runs that aren't among those timed here. Atoms count as bonded within 1.22 times the sum of their covalent radii plus 0.1 Å, and hollows of different stacking aren't told apart.", "search": "The learned potential PET-MAD began 18 scans and 40 guesses with the bonds half made, and refined the lowest, which it also tried at 24 other places. Another learned potential climbed from 32 copies of the lowest tops. DFT tried 4 of the lowest paths, and a lower one may exist. Moves between sites and conformers are taken to be faster than the step. One calculator jumped between all these structures, which is the likely cause of any warning on its trajectory's energy.", "known_errors": ["Against 15 barriers of small molecules on Ru, Rh, Ir and NiAl, derived from measurements (three are those of functionals that match molecular beams, one of them RPBE), the mean absolute error was 0.41 eV (46% of the mean size) in rev-vdW-DF2, 0.50 (55%) in r²SCAN+rVV10, 0.35 (39%) in optB88-vdW and 0.16 (18%) in RPBE. On average rev-vdW-DF2 put the 7 from the gas 0.56 eV (77%) too low, the 5 splittings on the surface 0.29 eV (31%) too low and the 3 recombinations 0.28 eV (22%) too high. In rev-vdW-DF2, 29 differences between them of over 0.2 eV (0.87 on average) were 58% off, and 86% had the right sign. So rev-vdW-DF2 missed our pass mark (0.2 eV and 25%, with differences under 50% off and 85% right in sign). RPBE met it. Trends between faces are barely tested. No measured case had a halogen, a precursor or a large ligand, or was on Mo or a silicide.", "A random 162 steps were searched again on PET-MAD alone, about three times as hard and from another seed. In rev-vdW-DF2 its top was over 0.1 eV lower (about 14% of a typical barrier) in 24, and that much higher in 11. Only 10 of the lower ones were converged saddles that lead to the products, and those were at most 0.5 eV lower.", "As a test of the program alone, VASP made r²SCAN+rVV10 single points on the same structures for 1099 steps of smaller fragments without spin. Its barriers differed from our DFT code's by a mean 0.004 eV (0.6% of their mean size), and by at most 0.03."], "outcome": "The top is a saddle that was converged on DFT's forces, with a negative curvature along its mode. DFT relaxations from its two sides gave the structures before and after it. Those could stop at 0.05 eV/Å, so either may be a shelf and no true minimum.", "top_above_the_reactants_eV": {"rev-vdW-DF2": 1.2, "r²SCAN+rVV10": 1.32, "optB88-vdW": 1.2, "RPBE": 1.24, "range": "0.12 eV, 10% of their mean size (0.12 eV without RPBE)"}, "reaction_energy_eV": {"rev-vdW-DF2": 0.12, "r²SCAN+rVV10": 0.09, "optB88-vdW": 0.12, "RPBE": 0.18, "range": "0.09 eV, 71% of their mean size (0.03 eV without RPBE)", "signs": "agree"}, "rates": {"about": "By transition-state theory, at kT/h over the highest in free energy of the top and the two sides, with no tunnelling, diffusion or count of equivalent paths. Where two fragments meet, a constant is per site, and is to be multiplied by both coverages. The adsorbate's atoms vibrate harmonically on a rigid slab, with imaginary modes and those under 50 cm⁻¹ raised to that, which understates the entropy of what is loosely bound.", "°C": [200, 300, 400], "forward": {"rev-vdW-DF2_zero_point_change_to_the_top_eV": -0.13, "rev-vdW-DF2_prefactor_over_the_top_at_300_°C_per_s": "1.4e+13", "log10_rate_constant_per_s": {"rev-vdW-DF2": [1.7, 3.8, 5.2], "r²SCAN+rVV10": [0.4, 2.7, 4.3], "optB88-vdW": [1.6, 3.7, 5.2], "RPBE": [1.2, 3.4, 4.9], "range": [1.3, 1.1, 0.9], "range_without_RPBE": [1.3, 1.1, 0.9]}}, "backward": {"rev-vdW-DF2_zero_point_change_to_the_top_eV": -0.13, "rev-vdW-DF2_prefactor_over_the_top_at_300_°C_per_s": "7.7e+12", "log10_rate_constant_per_s": {"rev-vdW-DF2": [2.8, 4.6, 5.9], "r²SCAN+rVV10": [1.2, 3.2, 4.7], "optB88-vdW": [2.7, 4.5, 5.8], "RPBE": [3.0, 4.7, 6.0], "range": [1.8, 1.5, 1.3], "range_without_RPBE": [1.6, 1.4, 1.2]}}}, "in_rev-vdW-DF2": {"apart": {"CH2CHCHCH2O*": "C to 2 Ru (×2); H to 1 Ru (×2); C to 1 Ru; O to 2 Ru", "O*": "O to 3 Ru", "CH2CHCCH2O*": "C to 2 Ru (×2); H to 1 Ru; C to 1 Ru; O to 2 Ru", "OH*": "O to 3 Ru"}, "along_the_path": {"before": {"eV_against_the_top_on_the_structures_mesh": -0.97, "parting_C6–H7_Å": 1.18, "forming_H7–O12_Å": 3.54, "bonded": "C to 2 Ru (×2); H to 1 Ru (×2); C to 1 Ru; O to 2 Ru; O to 4 Ru"}, "top": {"eV_against_the_top_on_the_structures_mesh": 0.0, "parting_C6–H7_Å": 1.44, "forming_H7–O12_Å": 1.37, "bonded": "C to 2 Ru (×2); H to 1 Ru (×2); C to 1 Ru; O to 2 Ru (×2)"}, "after": {"eV_against_the_top_on_the_structures_mesh": -0.92, "parting_C6–H7_Å": 2.7, "forming_H7–O12_Å": 0.98, "bonded": "C to 2 Ru (×2); H to 1 Ru; C to 1 Ru; O to 2 Ru (×2)"}}, "at_the_top": {"bonds_to_the_slab_Å": {"C1–Ru(s)": [2.14, 2.38], "H2–Ru(s)": [1.95], "C4–Ru(s)": [2.33], "C6–Ru(s)": [2.16, 2.19], "H7–Ru(s)": [1.9], "O11–Ru(s)": [2.07, 2.09], "O12–Ru(s)": [2.02, 2.04]}, "own_bonds_Å": {"C1–H2": 1.16, "C1–C4": 1.47, "C4–C6": 1.44, "C6–C8": 1.52, "C8–O11": 1.43}, "bader_charge_e": -1.61, "bader_charges_e": {"C1": -0.24, "C4": -0.1, "C6": -0.36, "C8": 0.49, "O11": -0.98, "O12": -0.9}, "work_function_eV": {"clean": 5.2, "with_it": 4.56}, "d_band_centre_of_the_bonded_atoms_when_clean_eV": -1.38, "largest_move_of_a_slab_atom_Å": 0.12, "wavenumbers_cm-1": "1520i 142 153 214 242 278 292 341 373 387 411 450 454 506 559 623 826 900 938 969 1022 1053 1094 1101 1165 1208 1293 1316 1357 1372 1418 2357 2888 2927 2981 3005", "structure_Å": "C1 0.00 0.00 1.71; H2 1.15 0.11 1.69; H3 -0.35 0.77 2.42; C4 -0.42 -1.37 2.01; H5 -1.15 -1.49 2.82; C6 0.30 -2.53 1.56; H7 1.73 -2.33 1.52; C8 0.22 -3.83 2.35; H9 1.13 -3.95 2.97; H10 -0.66 -3.84 3.01; O11 0.16 -4.98 1.49; O12 3.09 -2.36 1.51; Ru(s) 1.31 0.35 -0.24; Ru(s) -1.35 0.35 0.09; Ru(s) -1.33 -2.36 0.11; Ru(s) 1.32 -2.39 -0.34; Ru(s) 1.32 -5.11 -0.24; Ru(s) -1.35 -5.12 0.09; Ru(s) 3.59 -1.03 0.08; Ru(s) 3.59 -3.74 0.09"}}, "run_times": ["a search for a fragment's poses with the learned potential PET-MAD (67 atoms): 811 s on 16 vCPUs (Intel Xeon).", "a search for a step's saddles with the learned potential PET-MAD (68 atoms): 1,273 s on 16 vCPUs (Intel Xeon).", "rev-vdW-DF2 search for a saddle and its ends in our DFT code, with the learned potential PET-MAD choosing the steps, 2 runs (68 atoms): 593 to 905 s each on 16 vCPUs (AMD EPYC, Intel Xeon).", "rev-vdW-DF2 relaxation of a slab in our DFT code (56 atoms): 27 s on 16 vCPUs (AMD EPYC).", "rev-vdW-DF2 single point on a slab in our DFT code, with a search for lower electronic states, 3 runs (56 to 68 atoms): 19 to 226 s each on 16 vCPUs (AMD EPYC).", "r²SCAN+rVV10 single point on a slab in our DFT code, with a search for lower electronic states, 2 runs (56 to 68 atoms): 134 to 548 s each on 16 vCPUs (AMD EPYC, Intel Xeon).", "optB88-vdW single point on a slab in our DFT code, with a search for lower electronic states, 2 runs (56 to 68 atoms): 45 to 129 s each on 16 vCPUs (AMD EPYC, Intel Xeon).", "RPBE single point on a slab in our DFT code, with a search for lower electronic states, 2 runs (56 to 68 atoms): 65 to 66 s each on 16 vCPUs (Intel Xeon).", "searches for saddles and their ends with a learned potential, and not DFT (68 atoms): 13 s on one shared H100.", "rev-vdW-DF2 force constants of an adsorbate by finite differences in our DFT code, 2 runs (68 atoms): 597 to 1,434 s each on 16 vCPUs (Intel Xeon)."]}